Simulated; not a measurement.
{"title": "Oxidant's insertion, on hydroxylated α-Al₂O₃(0001), with 15.3 bridging OH per nm²: first AlMe₂Cl monomer binds at O–H and loses Me as CH₄; and in this step O₃ enters a C–H bond of the grafted group's Me", "sort": "oxidant's insertion", "process": "Steps of this sort occur in a co-reactant's half-cycle of atomic layer deposition. These molecules and this surface are one of many combinations that were calculated for comparison, and need not be a working process.", "equation": "O–AlMeCl* + O₃ → O–AlCl(CH₂–OOOH)*", "notation": "A star marks what is bound to the surface. The atoms before a grafted atom count the surface's hydrogens that its ligands have taken, and it may be bonded to more. Me is methyl.", "surface": "hydroxylated α-Al₂O₃(0001), with 15.3 bridging OH per nm², carrying the product of O–H* + AlMe₂Cl → O–AlMeCl* + CH₄. Its Al atom is bonded to one O and two OH of the face's own", "molecules": ["AlMe₂Cl, chlorodimethylaluminium (DMAC)", "O₃, ozone"], "series": [{"series": "on several surfaces: first AlMe₂Cl monomer binds at X–H and loses Me as CH₄; and in this step O₃ enters a C–H bond of the grafted group's Me", "what_changes": "the surface", "here": "hydroxylated α-Al₂O₃(0001), with 15.3 bridging OH per nm²"}, {"series": "on hydroxylated α-Al₂O₃(0001), with 15.3 bridging OH per nm²: first a precursor of Al binds at O–H and loses Me as CH₄; and in this step O₃ enters a C–H bond of the grafted group's Me", "what_changes": "the rest of the precursor", "here": "AlMe₂Cl monomer"}], "method": {"slab": "The slab was cut from the bulk crystal, with 4 Al–O₃–Al layers, of which the lowest is held. Each outer Al was replaced by three H. Its back is bare and relaxed. The cell has r²SCAN+rVV10's own lattice constants. For this record DFT relaxed all but the 35 held atoms of the slab's 159 (Al₅₀CH₂₃O₈₄Cl), in a periodic cell of 12.58 by 12.58 Å at 120° (1.37 nm²) that is 22.5 Å high.", "dft": "Plane-wave PAW DFT in our DFT code, with a cutoff of 540 eV (around which the plane waves fade out), the Γ point alone, Gaussian smearing of 0.01 eV and a dipole correction. Each gas is one molecule in a box, at the same cutoff. Structures were converged on r²SCAN+rVV10's own forces, to 0.03 eV/Å unless a doubt says otherwise, by our optimiser, in which a learned potential only chooses the next point. Each energy is then a single point with a search for lower electronic states, magnetic ones included. The values in HSE06-D3(BJ), rev-vdW-DF2 and RPBE are such single points on r²SCAN+rVV10's structures, and not those methods' own minima or saddles. RPBE has no dispersion term, so can put a state that dispersion binds, as it does a large adsorbed molecule, far too high.", "search": "Paths were searched with the potential PET-MAD (PET-MAD-S 1.6, learned from r²SCAN without spin), with D3(BJ) added. From 3 choices of reacting atoms it relaxed 224 poses with the bonds half made, tried to climb from 32 of them to saddles, and drove the bonds from 20 other starts, and found 12 paths, repeats included. A second learned potential made 177 further searches for saddles and relaxed 200 poses of the adsorbed gas. 3 of the lowest paths were then tried in DFT. The record gives one that runs downhill from the gas if there is one, and otherwise the lowest, preferring those without side reactions. Each saddle has a negative curvature in DFT, and was followed down on both sides. A lower path, or another reaction altogether, may exist. Any barrier between the gas and the path's start wasn't searched for in DFT.", "zero_point_terms": "They are harmonic, from the vibrations of 8 atoms at and around the reacting bonds, with all the others held. Each is for r²SCAN+rVV10's own states, and needn't suit a method whose value is between others."}, "known_errors": ["This sort of step hasn't been checked against measurements. Where 17 of our saddles' energies from the gas were set against experiments, mostly for small molecules on silicon and metals, r²SCAN+rVV10 was off by 0.38 eV on average (70% of their mean size), and too low in 16. On the same structures the error was 0.30 eV (55%) in rev-vdW-DF2, 0.28 eV (51%) in RPBE.", "In 97 random steps of this kind, searched with one potential, a second search with twice the tries found a path more than 0.1 eV lower, or one with no barrier, in 16, where barriers averaged 0.9 eV. Three slower ones hadn't ended, and neither search can find a mechanism that wasn't among its routes.", "On our structures, mostly of non-metals, VASP's single points repeated 133 of r²SCAN+rVV10's barriers to 0.008 eV on average (1% of their mean size), and 159 reaction energies to 0.012 eV (1%). A finer k-mesh moved such values by under 0.01 eV on average (under 1%), and by 0.17 eV at most.", "Energies are electronic ones, extrapolated to no smearing, with no zero-point, thermal or entropy terms and no spin–orbit coupling. They hold for this slab and coverage, and the slab's size wasn't varied for this case."], "doubts": ["Ozone is partly a diradical, which one determinant describes poorly, so its barriers are less sure than the others'.", "Some of these results are doubtful; see the notes after them."], "reacting_bonds": {"site_and_mechanism": "at a CH₃ bonded to one Al", "bonds_to_form": ["C155–O160", "H156–O162"], "bonds_to_break": ["C155–H156"]}, "outcome": "One saddle was found on the path.", "values": [{"quantity": "barrier", "definition": "The energy of the saddle less that of the path's start.", "eV": {"r²SCAN+rVV10": 0.33, "HSE06-D3(BJ)": 0.19, "rev-vdW-DF2": 0.55, "RPBE": 0.56}, "agreement": "The slab's 3 methods with dispersion span 0.36 eV, or 109% of r²SCAN+rVV10's value.", "zero_point_term_to_add_eV": {"r²SCAN+rVV10": -0.15}}, {"quantity": "saddle's energy from the gas", "definition": "The energy of the saddle less that of the reactants apart. It's negative where the saddle lies below the gas's level.", "eV": {"r²SCAN+rVV10": -0.2, "HSE06-D3(BJ)": 0.08, "rev-vdW-DF2": 0.07, "RPBE": 0.66}, "agreement": "The slab's 3 methods with dispersion disagree on the sign, and span 0.28 eV, or 140% of r²SCAN+rVV10's value. RPBE, without dispersion, has the opposite sign to r²SCAN+rVV10.", "zero_point_term_to_add_eV": {"r²SCAN+rVV10": -0.11}}, {"quantity": "reverse barrier", "definition": "The energy of the saddle less that of the path's end.", "eV": {"r²SCAN+rVV10": 2.1, "HSE06-D3(BJ)": 2.4, "rev-vdW-DF2": 2.16, "RPBE": 2.02}, "agreement": "The slab's 3 methods with dispersion span 0.30 eV, or 14% of r²SCAN+rVV10's value.", "zero_point_term_to_add_eV": {"r²SCAN+rVV10": -0.27}}, {"quantity": "largest rise", "definition": "Each method's own largest rise from one state to a later one, between the reactants and the products, among the states that it calculated. In r²SCAN+rVV10 it's from the path's start to the saddle.", "eV": {"r²SCAN+rVV10": 0.33, "HSE06-D3(BJ)": 0.19, "rev-vdW-DF2": 0.55, "RPBE": 0.66}, "agreement": "The slab's 3 methods with dispersion span 0.36 eV, or 109% of r²SCAN+rVV10's value.", "zero_point_term_to_add_eV": {"r²SCAN+rVV10": -0.15}}, {"quantity": "adsorption energy", "definition": "The energy of the path's start less that of the reactants apart. It's negative where the gas binds. Only places near the reacting sites were searched.", "eV": {"r²SCAN+rVV10": -0.53, "HSE06-D3(BJ)": -0.11, "rev-vdW-DF2": -0.47, "RPBE": 0.11}, "agreement": "The slab's 3 methods with dispersion agree on the sign, and span 0.42 eV, or 79% of r²SCAN+rVV10's value. RPBE, without dispersion, has the opposite sign to r²SCAN+rVV10.", "zero_point_term_to_add_eV": {"r²SCAN+rVV10": 0.04}}, {"quantity": "reaction energy", "definition": "The energy of the path's end less that of the reactants apart. It's negative where the step releases energy. The product is the minimum in which this path ends, and may not be the lowest.", "eV": {"r²SCAN+rVV10": -2.3, "HSE06-D3(BJ)": -2.32, "rev-vdW-DF2": -2.09, "RPBE": -1.35}, "agreement": "The slab's 3 methods with dispersion agree on the sign, and span 0.23 eV, or 10% of r²SCAN+rVV10's value. RPBE, without dispersion, has the same sign as r²SCAN+rVV10.", "zero_point_term_to_add_eV": {"r²SCAN+rVV10": 0.16}}], "rate_constants": {"about": "log₁₀ of rates in s⁻¹ over one saddle at one site, by harmonic transition-state theory. Each takes its method's energies, and r²SCAN+rVV10's quantum vibrations of the atoms that the zero-point terms cover, with those under 50 cm⁻¹ raised to that. The spread is that of the methods with dispersion. It isn't the whole error, since tunnelling, other paths, anharmonic motion and the other atoms' entropy are left out. None is given where a barrier is too low for the theory, or from a molecule that the method binds by under 3kT. They haven't been checked against measurements, and aren't rates of growth or etching.", "tables": [{"of": "From the gas over the saddle. It's for a free site and an ideal gas at 1 Torr, and holds while adsorbed molecules mostly desorb again. None is given where they would mostly fill the site.", "rates": [{"celsius": 100, "log10_per_second": {"r²SCAN+rVV10": null, "HSE06-D3(BJ)": 1.6, "rev-vdW-DF2": 1.6, "RPBE": -6.3}}, {"celsius": 200, "log10_per_second": {"r²SCAN+rVV10": 4.6, "HSE06-D3(BJ)": 1.6, "rev-vdW-DF2": 1.7, "RPBE": -4.6}, "spread_in_decades": 3.0}, {"celsius": 300, "log10_per_second": {"r²SCAN+rVV10": 4.1, "HSE06-D3(BJ)": 1.7, "rev-vdW-DF2": 1.7, "RPBE": -3.5}, "spread_in_decades": 2.4}, {"celsius": 400, "log10_per_second": {"r²SCAN+rVV10": 3.8, "HSE06-D3(BJ)": 1.8, "rev-vdW-DF2": 1.8, "RPBE": -2.6}, "spread_in_decades": 2.0}]}, {"of": "From the path's start over the saddle. The molecule can desorb instead, so this doesn't rank gases by how readily they react.", "rates": [{"celsius": 100, "log10_per_second": {"r²SCAN+rVV10": 9.8, "HSE06-D3(BJ)": null, "rev-vdW-DF2": 6.9, "RPBE": null}}, {"celsius": 200, "log10_per_second": {"r²SCAN+rVV10": 10.4, "HSE06-D3(BJ)": null, "rev-vdW-DF2": 8.1, "RPBE": null}}, {"celsius": 300, "log10_per_second": {"r²SCAN+rVV10": 10.7, "HSE06-D3(BJ)": null, "rev-vdW-DF2": 8.8, "RPBE": null}}, {"celsius": 400, "log10_per_second": {"r²SCAN+rVV10": 11.0, "HSE06-D3(BJ)": null, "rev-vdW-DF2": 9.4, "RPBE": null}}]}, {"of": "Backwards from the path's end over the saddle.", "rates": [{"celsius": 100, "log10_per_second": {"r²SCAN+rVV10": -11.1, "HSE06-D3(BJ)": -15.1, "rev-vdW-DF2": -12.0, "RPBE": -10.0}, "spread_in_decades": 4.0}, {"celsius": 200, "log10_per_second": {"r²SCAN+rVV10": -5.7, "HSE06-D3(BJ)": -8.9, "rev-vdW-DF2": -6.4, "RPBE": -4.8}, "spread_in_decades": 3.2}, {"celsius": 300, "log10_per_second": {"r²SCAN+rVV10": -2.2, "HSE06-D3(BJ)": -4.8, "rev-vdW-DF2": -2.7, "RPBE": -1.4}, "spread_in_decades": 2.6}, {"celsius": 400, "log10_per_second": {"r²SCAN+rVV10": 0.3, "HSE06-D3(BJ)": -1.9, "rev-vdW-DF2": -0.1, "RPBE": 1.0}, "spread_in_decades": 2.2}]}]}, "states": {"about": "All of these are r²SCAN+rVV10's, unless a key names another method. An atom's number is its place in the cell, and a bonded neighbour is any atom within about 1.3 times the sum of the covalent radii, which at a saddle can be a mere contact. Energies count from the surface before the step, with any arriving gas far away. An imaginary wavenumber is from DFT's curvature along a direction that the optimiser's model gave, so its size is a lower limit. Stiff vibrations are the harmonic ones above 1300 cm⁻¹, of the atoms around the reacting bonds alone. Atoms' moments are Hirshfeld's. A slab's gap and edges are those of the whole thin slab at its k-points, surface states and underside included, so they aren't the material's own. Where a molecule has no bound empty level, its LUMO is a state of its box. The dipole is the whole cell's, and is positive where its positive end is on top.", "in_order": [{"state": "the surface before the step", "is": "a minimum", "lengths_Å": {"C155–H156": 1.09}, "stiff_vibrations_per_cm": [1456, 1464, 2966, 3035, 3067], "bonded_neighbours_Å": {"C155": "H156 1.09, H158 1.10, H157 1.10, Al154 2.00", "H156": "C155 1.09"}, "bader_charges_e": {"C155": -0.69, "H156": -0.01}, "gap_eV": {"r²SCAN+rVV10": 4.98, "HSE06-D3(BJ)": 5.6}, "band_edges_from_the_vacuum_eV": {"r²SCAN+rVV10": {"highest_filled": -6.27, "lowest_empty": -1.29}, "HSE06-D3(BJ)": {"highest_filled": -6.87, "lowest_empty": -1.27}}, "dipole_e_Å": -0.03}, {"state": "the arriving gas", "is": "a molecule of O₃", "bonded_neighbours_Å": {"O160": "O161 1.27", "O162": "O161 1.27"}, "bader_charges_e": {"O160": -0.1, "O162": -0.1}, "moments_muB": {"molecule": 0.0, "O160": 0.34, "O162": -0.34}, "homo_lumo_gap_eV": {"r²SCAN+rVV10": 2.37, "HSE06-D3(BJ)": 4.42}}, {"state": "the path's start", "is": "a minimum", "energy_eV": -0.53, "lengths_Å": {"C155–O160": 2.86, "H156–O162": 2.3, "C155–H156": 1.1}, "stiff_vibrations_per_cm": [1386, 1442, 2972, 3105, 3182], "bonded_neighbours_Å": {"C155": "H158 1.08, H157 1.09, H156 1.10, Al154 2.13", "H156": "C155 1.10", "O160": "O161 1.31", "O162": "O161 1.29"}, "bader_charges_e": {"C155": -0.52, "H156": 0.06, "O160": -0.32, "O162": -0.28, "sum over the atoms from the gas": -0.45}, "moments_muB": {"cell": 0.0, "C155": 0.27, "O161": -0.21, "O162": -0.21}, "gap_eV": {"r²SCAN+rVV10": 0.62, "HSE06-D3(BJ)": 1.08}, "dipole_e_Å": -0.16}, {"state": "the saddle", "is": "a saddle", "energy_eV": -0.2, "lengths_Å": {"C155–O160": 3.14, "H156–O162": 1.19, "C155–H156": 1.38}, "angles_deg": {"H156–C155–O160": 48, "C155–H156–O162": 167}, "imaginary_wavenumber_per_cm": 885, "stiff_vibrations_per_cm": [1380, 1461, 3028, 3135], "bonded_neighbours_Å": {"C155": "H158 1.09, H157 1.10, H156 1.38, Al154 2.06", "H156": "O162 1.19, C155 1.38", "O160": "O161 1.28", "O162": "H156 1.19, O161 1.42"}, "bader_charges_e": {"C155": -0.69, "H156": 0.42, "O160": -0.24, "O162": -0.46, "sum over the atoms from the gas": -0.6}, "moments_muB": {"cell": 0.0, "C155": -0.5, "O160": 0.47, "O161": 0.34, "O162": -0.12}, "gap_eV": {"r²SCAN+rVV10": 2.03, "HSE06-D3(BJ)": 3.2}, "dipole_e_Å": -0.07}, {"state": "the path's end", "is": "a minimum", "energy_eV": -2.3, "lengths_Å": {"C155–O160": 1.48, "H156–O162": 0.99, "C155–H156": 2.79}, "stiff_vibrations_per_cm": [1426, 1436, 2941, 3071, 3374], "bonded_neighbours_Å": {"C155": "H158 1.09, H157 1.10, O160 1.48, Al154 2.05", "H156": "O162 0.99", "O160": "O161 1.42, C155 1.48", "O162": "H156 0.99, O161 1.44"}, "bader_charges_e": {"C155": -0.2, "H156": 0.59, "O160": -0.54, "O162": -0.62, "sum over the atoms from the gas": -1.2}, "gap_eV": {"r²SCAN+rVV10": 4.68, "HSE06-D3(BJ)": 5.43}, "dipole_e_Å": -0.13}]}, "structures": {"about": "Positions in Å of the reacting groups and the atoms that hold them, with the vacuum along +z. The slab is periodic in its plane, so two bonded atoms may be printed a cell apart. The minima and saddles are r²SCAN+rVV10's.", "the path's start": "Al154 4.30 5.58 13.57; C155 3.25 6.51 15.18; H156 2.49 5.71 15.13; H157 2.86 7.48 14.86; H158 3.73 6.53 16.15; O160 0.49 7.24 15.02; O161 -0.04 6.27 15.72; O162 0.29 5.08 15.33", "the saddle": "Al154 4.30 5.56 13.60; C155 3.50 6.60 15.18; H156 2.44 5.72 15.10; H157 3.08 7.61 15.09; H158 3.86 6.44 16.20; O160 0.39 7.06 15.10; O161 0.51 6.00 15.82; O162 1.44 5.09 15.26", "the path's end": "Al154 4.31 5.57 13.61; C155 3.63 6.61 15.23; H156 2.64 4.00 15.27; H157 3.81 7.70 15.24; H158 3.98 6.26 16.21; O160 2.15 6.59 15.30; O161 1.72 5.47 16.06; O162 1.70 4.30 15.22"}, "notes_on_the_results": {"doubts": ["In the adsorbed state ozone has already taken about 0.5 of an electron, and the surface has a moment, so the gas has begun to react.", "One of the potential's lowest adsorbed complexes reacted as DFT relaxed it, by this step or another, so there may be a way with no barrier, or a deeper well before the saddle."]}, "run_times": ["search for the lowest product with the learned potential PET-MAD and D3(BJ), 2 runs (162 to 164 atoms): 298 to 836 s each on 16 vCPUs (Intel Xeon).", "first guesses at the step's saddles with the learned potential PET-MAD and D3(BJ), 2 runs (162 to 164 atoms): 379 to 410 s each on 16 vCPUs (Intel Xeon).", "relaxations with a learned potential, and not DFT, 3 runs (159 to 162 atoms): 30 to 60 s each on one shared H100.", "checks of the proposed structures with the learned potential PET-MAD and D3(BJ), 3 runs (162 to 164 atoms): 42 to 277 s each on 8 vCPUs (AMD EPYC).", "r²SCAN+rVV10 relaxation in our DFT code, with the learned potential PET-MAD choosing the steps, 13 runs (154 to 162 atoms): 34 to 3,414 s each on 16 vCPUs (AMD EPYC, Intel Xeon).", "r²SCAN+rVV10 single point in our DFT code, with a search for lower electronic states, 16 runs (154 to 162 atoms): 45 to 642 s each on 16 vCPUs (AMD EPYC, AMD EPYC 9755, Intel Xeon).", "r²SCAN+rVV10 relaxation of a molecule in our DFT code, with the learned potential PET-MAD choosing the steps, 3 runs (3 to 10 atoms): 18 to 55 s each on 8 vCPUs (AMD EPYC).", "r²SCAN+rVV10 single point of a molecule in our DFT code, with a search for lower electronic states, 3 runs (3 to 10 atoms): 26 to 55 s each on 8 vCPUs (AMD EPYC).", "search for the step's paths with the learned potential PET-MAD and D3(BJ) (162 atoms): 4,758 s on 16 vCPUs (Intel Xeon).", "searches for saddles and their ends with a learned potential, and not DFT, 3 runs (162 atoms): 52 to 271 s each on one shared H100.", "turning groups about their bonds, with no energies: 2 s on 4 vCPUs (Intel Xeon).", "r²SCAN+rVV10 search for saddles and their ends in our DFT code, with the learned potential PET-MAD choosing the steps (162 atoms): 3,795 s on 16 vCPUs (AMD EPYC).", "rev-vdW-DF2 single point of a molecule in our DFT code, with a search for lower electronic states (3 atoms): 19 s on 8 vCPUs (AMD EPYC).", "RPBE single point of a molecule in our DFT code, with a search for lower electronic states (3 atoms): 10 s on 8 vCPUs (AMD EPYC).", "HSE06-D3(BJ) single point of a molecule in our DFT code, with a search for lower electronic states (3 atoms): 12 s on 8 vCPUs (AMD EPYC).", "rev-vdW-DF2 single point in our DFT code, with a search for lower electronic states (159 atoms): 61 s on 16 vCPUs (AMD EPYC).", "RPBE single point in our DFT code, with a search for lower electronic states (159 atoms): 31 s on 16 vCPUs (AMD EPYC).", "HSE06-D3(BJ) single point in our DFT code, with a search for lower electronic states (159 atoms): 14 s on one H200.", "rev-vdW-DF2 single points on 3 structures in our DFT code, with a search for lower electronic states (162 atoms): 474 s on 16 vCPUs (Intel Xeon).", "RPBE single points on 3 structures in our DFT code, with a search for lower electronic states (162 atoms): 328 s on 16 vCPUs (Intel Xeon).", "HSE06-D3(BJ) single points on 3 structures in our DFT code, with a search for lower electronic states (162 atoms): 47 s on one H100.", "r²SCAN+rVV10 force constants by finite differences in our DFT code, 4 runs (159 to 162 atoms): 306 to 1,702 s each on 16 vCPUs (AMD EPYC, Intel Xeon 6975P-C).", "r²SCAN+rVV10 force constants by finite differences in our DFT code (3 atoms): 103 s on 8 vCPUs (AMD EPYC)."]}